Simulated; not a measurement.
{"formula": "Mg5AgGa6", "space_group": "Immm", "property": "Bader charges", "method": {"name": "r²SCAN, with Bader's analysis of the density", "program": "our DFT code", "known_error": "In our tests on over 100 crystals, our DFT code's and VASP's mean charges of an element differed by 0.01 e in the median, and by about 0.3 e at most, in perchlorates, where our DFT code's match a calculation with all the electrons."}, "notes": ["Sites are numbered by element in the order of the structure's list, and are given only where an element's atoms differ by 0.05 e or more.", "A Bader charge is not an oxidation state: in a salt it's usually smaller, and in an alloy it also counts how the atoms share the space.", "Our own script averages the atoms' charges, and gives any maximum of the density on a bond between two like atoms of a non-metal or metalloid to those atoms.", "Electrons between the atoms, as in an electride, count as an atom's unless the density has a maximum there."], "values": {"mean_charges_e": {"Mg": 1.53, "Ag": -0.67, "Ga": -1.17}, "charges_of_unlike_sites_e": {"Ga1": -1.04, "Ga2": -1.23}, "mean_basin_volumes_Å3": {"Mg": 6.5, "Ag": 22.6, "Ga": 27.0}}, "structure": {"cell": {"a": 4.204, "b": 8.22, "c": 12.577}, "sites": [["Mg", "2a", 0, 0, 0], ["Mg", "4i", 0, 0, 0.3443], ["Mg", "4j", 0.5, 0, 0.1702], ["Ag", "2d", 0.5, 0, 0.5], ["Ga", "4h", 0, 0.2572, 0.5], ["Ga", "8l", 0, 0.2474, 0.1665]], "relaxed_in": "r²SCAN", "starting_structure": "a calculated one from the Alexandria database"}, "ground_state": {"method": "r²SCAN", "program": "our DFT code", "energy_above_hull_meV_per_atom": 67, "magnetic_order": "none"}, "run_times": {"this_property": ["Our DFT code, r²SCAN single point with Bader charges (12 atoms, 400 k-points): 70 s on 4 vCPUs (Intel Xeon)."]}}